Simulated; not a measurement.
{"formula": "Ag2HgSnSe4", "space_group": "Pmn2_1", "property": "dilute substitutional solute", "of": {"solute": "Te"}, "method": {"name": "r²SCAN+rVV10 supercell, relaxed in a fixed cell and corrected for its strain", "program": "dft", "known_error": "In pure non-magnetic metals, plain r²SCAN missed 22 measured heats of solution by 0.13 eV on average and up to 0.5, 32 changes of volume by 0.6 Å³ and up to 3.8, with transition metals' the worst, and 18 bindings with a vacancy by 0.07 eV and up to 0.2, and all three heats at saturation were 0.3 to 0.7 eV too high; no compound was checked."}, "notes": ["An element's sites are numbered in the order in which the structure lists them.", "The values leave out spin–orbit coupling.", "The remaining notes are on the crystal's structure and ground state.", "r²SCAN+rVV10 puts Cu's and Ag's filled d levels too high, so such a compound's gap is typically 0.6 to 1.1 eV too narrow, and can close."], "caution": "Some of these results are doubtful; see the notes after them.", "structure": {"cell": {"a": 8.386, "b": 7.45, "c": 7.073}, "sites": [["Ag", "4b", 0.2438, 0.1794, 0], ["Hg", "2a", 0, 0.3518, 0.4695], ["Sn", "2a", 0, 0.6678, 0.9791], ["Se", "2a", 0, 0.3489, 0.8529], ["Se", "2a", 0, 0.6828, 0.3408], ["Se", "4b", 0.2554, 0.1562, 0.3665]], "relaxed_in": "r²SCAN+rVV10", "starting_structure": "a measured one from the Crystallography Open Database"}, "values": {"replaces": "Se", "site": ["Se", "4b", 0.2554, 0.1562, 0.3665], "heat_of_solution_from_its_element_eV": 0.09, "chemical_potential_of_the_replaced_atom_for_that_heat_from_its_element_eV": -0.19, "heat_of_solution_at_saturation_eV": 0.14, "change_of_volume_Å3_per_solute_atom": 9.3}, "ground_state": {"method": "r²SCAN+rVV10", "program": "dft", "energy_above_hull_meV_per_atom": 14, "magnetic_order": "none"}, "notes_on_the_results": {"notes": ["One atom of Te took the place of one of Se or Sn or Hg or Ag in a supercell of 48 atoms that repeats every 10.3 Å, and the atoms were relaxed in the fixed cell. Each of six unlike sites was calculated.", "Its heat of solution on Se3 is 0.09 eV, counted from trigonal Te (space group P3_121). That is for the growth of the host that favours the solute most, with a chemical potential, counted from the element at 0 K, of −0.19 eV for Se, in equilibrium with solid SnSe₂ from the Materials Project, solid Ag₈SnSe₆ from the Materials Project and solid AgSnSe₂ from the Materials Project. The heat would be 0.15 eV on Se1, 0.17 eV on Se2, 0.93 eV on Sn, 1.02 eV on Hg and 1.28 eV on Ag, in the growth that favours each. So those differences needn't be site preferences. The Te prefers the site of Se3 to that of Hg by 1.08 eV where the host is grown poorest in Se, and the site of Se3 to that of Sn by 0.70 eV where it is poorest in Sn or Hg or Ag. At saturation the heat on Se3 is 0.14 eV, with chemical potentials, counted from the elements at 0 K, of 0.00 eV for Te and −0.14 eV for Se, in equilibrium with solid SnSe₂ from the Materials Project, solid Ag₈SnSe₆ from the Materials Project and solid Ag₂Te from the Materials Project. The higher the heat at saturation, the less dissolves.", "With the Te on Se3, relaxing moves the nearest atoms: 1 Sn by 0.10 Å outwards; 2 Ag by 0.19 Å outwards; 1 Hg by 0.02 Å outwards. The Te ends 0.13 Å off the site, and as nearest neighbours has 2 Ag at 2.73 to 2.80 Å, 1 Sn at 2.75 Å and 1 Hg at 2.79 Å. By the cell's stress and the host's bulk modulus, each atom of Te would swell the crystal by 9.3 Å³, or 34% of a mean atom's volume. This state has no moments, and no run started with one on the solute.", "On Se1 the Te would change the volume by +9.4 Å³, has next to no moment, and has 1 Sn at 2.73 Å, 2 Ag at 2.75 Å and 1 Hg at 2.80 Å. On Se2 it would change the volume by +8.2 Å³, has next to no moment, and has 2 Ag at 2.76 Å, 1 Hg at 2.75 Å and 1 Sn at 2.75 Å. On Sn it would change the volume by −7.2 Å³, has next to no moment, and has 4 Se at 2.63 to 2.81 Å. On Hg it would change the volume by −2.5 Å³, ends 1.13 Å off the site, has next to no moment, and has 3 Se at 2.62 to 2.84 Å. On Ag it would change the volume by +3.8 Å³, ends 1.23 Å off the site, has a moment of 0.26 μB, and has 2 Se at 2.58 to 3.00 Å.", "No site between the atoms was calculated. Each cell was relaxed again after the Te had been pushed 0.3 Å off its place, so that no symmetry could hold it. That gained no more than 0.02 eV. A lower form may still have been missed. Zero-point motion and the entropy of vibrations are left out.", "Only the neutral solute was calculated. The host's bands only touch or overlap slightly, so the real crystal may have a gap, and a charged solute may then cost less."]}, "run_times": {"this_property": ["Choice of a supercell: 2 s on 16 vCPUs (Intel Xeon).", "r²SCAN+rVV10 single point (16 atoms, 360 k-points): 2.1 min on 16 vCPUs (AMD EPYC).", "r²SCAN+rVV10 single point, 16 runs: from 98 s (48 atoms, 18 k-points, spin-polarised) to 10 min (48 atoms, 120 k-points, spin-polarised) on 16 vCPUs (AMD EPYC), summing to 53 min.", "r²SCAN+rVV10 relaxation in a fixed cell, 19 runs (48 atoms, 18 k-points): from 77 s (4 steps) to 6.8 min (spin-polarised, 11 steps) on 16 vCPUs (AMD EPYC), summing to 50 min.", "Together these used 28 vCPU-hours.", "Its runs, timed or not, include those on the perfect crystal, but not any shared ones behind its elements' energies and its competing phases."]}}